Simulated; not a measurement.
{"formula": "Nb3TeCl7", "space_group": "P-3m1", "property": "refractive index and optical absorption", "method": {"name": "r²SCAN+rVV10 by independent particles, moved to HSE06's gap, without excitons, local fields, phonons or spin–orbit coupling", "program": "dft", "known_error": "In our tests on 54 crystals with direct gaps over 1.2 eV, it missed the refractive index measured below the gap by 3% on average, while Abbe numbers were about a quarter too high, and absorption near the edge was often only half the measured."}, "notes": ["Local fields would lower the index and the absorption most for light polarised perpendicular to its layers. In our tests on four layered semiconductors, that index less the one within the layers was 0.2 to 0.6 too high, so a large birefringence may be half the real one, and a small one many times too small or of the wrong sign. If p, d or f levels of Te form a band edge, spin–orbit coupling mixes them, which can brighten a weak or forbidden transition, though not one that parity forbids, and can shrink the spread between polarisations.", "The onsets share the error of HSE06's gap. We have no test on such crystals, and in our tests on other compounds of early transition metals HSE06 was usually wider than the measured gap, mostly an edge of absorption, by 0.4 to 1.0 eV."], "caution": "Some of these results are doubtful; see the notes after them.", "structure": {"cell": {"a": 6.892, "c": 12.646}, "sites": [["Nb", "6i", 0.473, 0.527, 0.2399], ["Te", "2d", "1/3", "2/3", 0.4087], ["Cl", "2d", "1/3", "2/3", 0.8684], ["Cl", "6i", 0.1655, 0.8345, 0.6592], ["Cl", "6i", 0.1677, 0.8323, 0.1154]], "relaxed_in": "r²SCAN+rVV10", "starting_structure": "a calculated one from the Materials Project"}, "values": {"refractive_index_at_long_wavelengths": 2.58, "electronic_permittivity": 6.65, "refractive_index_at_589_nm": 2.43, "refractive_index_at_589_nm_by_polarisation": {"across c": 2.41, "along c": 2.46}, "birefringence_at_long_wavelengths": 0.383, "birefringence_at_589_nm": 0.05, "abbe_number": null, "onset_of_direct_absorption_at_1_per_μm_eV": 1.59, "onset_above_band_gap_eV": 0.02, "onset_of_direct_absorption_at_10_per_μm_eV": 1.66, "direct_absorption_at_589_nm_per_μm": 0.24, "efficiency_of_an_ideal_solar_cell_0.5_μm_thick_by_direct_absorption_percent": 23.6}, "ground_state": {"method": "r²SCAN+rVV10", "program": "dft", "energy_above_hull_meV_per_atom": 0, "magnetic_order": "none"}, "notes_on_the_results": {"notes": ["Every transition is moved up by 0.69 eV, which makes the least direct gap 1.57 eV, as in HSE06. That is also its band gap.", "The transition across r²SCAN+rVV10's least direct gap, at M, is forbidden or nearly so: its Kane energy 2|p|²/m is under 0.01 eV. The first transition at that point whose mean Kane energy is 1 eV or more lies 1.93 eV higher. But absorption is strong just above that gap, so the transition across the least direct gap doesn't describe the edge.", "Some polarisation reaches 1 per μm at 1.59 eV, and at 1.67 eV all of them do, a spread of 0.09 eV. By axis, it is first reached at 1.59 eV across c and 1.67 eV along c.", "Up to 9 eV, the mean ε₂, smoothed, has 7 peaks, of which the lowest in energy and the most prominent are 5.0 at 1.7 eV, 7.0 at 3.6 eV, 9.1 at 5.0 eV and 6.4 at 5.7 eV.", "Light of 589 nm lies above the direct gap, so the index there is the real part of a complex one, which we haven't tested and which can change fast with the wavelength. The mean index rises by 0.6460 from 656 to 486 nm, for an Abbe number of 2.2, which doesn't count, since the crystal absorbs at or near those wavelengths.", "Sunlight (AM1.5G) offers 26.5 mA/cm² above the band gap of 1.57 eV, of which a film 500 nm thick on a mirror, with no reflection at its front, absorbs 20.2. With only the radiative loss of a perfect absorber with that gap, a film's efficiency would be 23.6%.", "The remaining notes are on the crystal's structure and ground state.", "At its size, the gap in r²SCAN+rVV10 is typically 20 to 40% too narrow, by our tests, and can be under half the real one."]}, "run_times": {"this_property": ["HSE06 single point with band energies (22 atoms, 36 k-points, bands at 3 k-points): 61 s on 16 vCPUs (AMD EPYC).", "r²SCAN+rVV10 single point with independent-particle optics, 2 runs (22 atoms, 75 k-points): 22 s (1 k-point for the optics, 63 empty bands) and 7.7 min (126 empty bands) on 16 vCPUs (AMD EPYC).", "Together these used 2.4 vCPU-hours."]}}